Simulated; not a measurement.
{"formula": "ZnSnP2", "space_group": "I-42d", "property": "point defect", "of": {"defect": "P on Zn's site"}, "method": {"name": "DD-RSH-CAM supercell at one k-point, with the atoms held where r²SCAN left them after a search in PBEsol, and corrected for its size", "program": "VASP 6.6.1, with our DFT code for the band gap and the permittivities, and pydefect 0.10.1 for the correction", "known_error": "This sort of defect wasn't checked systematically, but donors' levels deeper than 0.1 eV were 0.4 eV from measured ones on average, and anion vacancies' 0.2 eV."}, "notes": ["Charges from +3 to −1 were calculated, in a supercell of 48 atoms whose images lie 10.6 Å apart. There, at one mean-value k-point, away from Γ, VASP relaxed 13 defect structures with PBEsol, and then, with r²SCAN, the best at each charge that the defect held. A relaxation stops, often at its first step in the second functional, once it is predicted to gain under 4 meV more in the first or 8 meV in the second, and that gain is counted. One that runs out of steps may have up to 50 meV left. The size correction (after Kumagai and Oba) uses a static permittivity of 12.7 to 13.0 by axis.", "Only the nearest neighbours are listed, so longer bonds may be left out.", "The remaining notes are on the crystal's structure and ground state.", "The gap in r²SCAN is typically 20 to 30% too narrow, by our tests."], "structure": {"cell": {"a": 5.65, "c": 11.325}, "sites": [["Zn", "4a", 0, 0, 0], ["Sn", "4b", 0, 0, 0.5], ["P", "8d", 0.2283, 0.25, 0.125]], "relaxed_in": "r²SCAN", "starting_structure": "a calculated one from the Materials Project"}, "values": {"host_band_gap_eV": 1.75, "stable_charges": [3, 2, 1, 0, -1], "transition_levels": [{"charges": "+3/+2", "above_valence_band_eV": 0.33, "below_conduction_band_eV": 1.42}, {"charges": "+2/+1", "above_valence_band_eV": 0.61, "below_conduction_band_eV": 1.14}, {"charges": "+1/0", "above_valence_band_eV": 1.14, "below_conduction_band_eV": 0.61}, {"charges": "0/-1", "above_valence_band_eV": 1.42, "below_conduction_band_eV": 0.33}]}, "ground_state": {"method": "r²SCAN", "program": "our DFT code", "energy_above_hull_meV_per_atom": 0, "magnetic_order": "none"}, "notes_on_the_results": {"notes": ["VASP then ran DD-RSH-CAM on five of the defect's structures and on the perfect cell, with the atoms held. Those are the states that were stable in r²SCAN or might become so, and the hybrid hasn't tested any other charge. The valence-band top is the perfect cell's highest level, moved by r²SCAN's step from its k-point to the true top, and the gap of 1.8 eV is DD-RSH-CAM's by our DFT code. These values leave out spin–orbit coupling, which narrows the ground state's gap by 0.02 eV. DD-RSH-CAM's share of exact exchange falls from 100% at short range to 10% at long range, which is the inverse of the crystal's electronic permittivity, and is half way between at 0.4 Å.", "As the Fermi level rises through the gap, the defect's charge goes from +3 to +2, then +1, then 0, then −1. (+3/+2) lies 0.33 eV above the valence-band top and 1.42 eV below the conduction-band bottom. (+2/+1) lies 0.61 eV above the valence-band top and 1.14 eV below the conduction-band bottom. (+1/0) lies 1.14 eV above the valence-band top and 0.61 eV below the conduction-band bottom. (0/−1) lies 1.42 eV above the valence-band top and 0.33 eV below the conduction-band bottom.", "Counting from the valence-band top, the study from r²SCAN's energies, in HSE06's gap of 1.7 eV, has (+3/+2) at 0.23 eV; (+2/+1) at 0.55 eV; (+1/0) at 1.00 eV; (0/−1) at 1.33 eV. That puts (+3/+2) 1.44 eV, (+2/+1) 1.13 eV, (+1/0) 0.68 eV and (0/−1) 0.34 eV below HSE06's conduction-band bottom.", "At a charge of +3, it has 4 P at 2.26 Å, where Zn had 4 P at 2.38 Å. At a charge of +2, with one unpaired electron and 57% of the atoms' spin on three P, it has 4 P at 2.29 to 2.36 Å, where Zn had 4 P at 2.38 Å. At a charge of +1, it has 4 P at 2.31 to 2.40 Å, where Zn had 4 P at 2.38 Å. At a charge of 0, with one unpaired electron and 64% of the atoms' spin on two P and two Sn, it has 3 P at 2.19 to 2.30 Å, where Zn had 4 P at 2.38 Å (of which 1 P is now 3.51 Å away), and lies 1.3 Å off the site. At a charge of −1, it has 3 P at 2.15 to 2.33 Å, where Zn had 4 P at 2.38 Å (of which 1 P is now 3.52 Å away), and lies 1.3 Å off the site."]}, "run_times": {"this_property": ["Our DFT code, r²SCAN DFPT permittivity and Born charges with their ground state (8 atoms, 147 k-points, 8×8×8 k-mesh for the density and further k-points of its own for the field's response): 27 s on 16 vCPUs (AMD EPYC).", "Our DFT code, RPA@r²SCAN dielectric matrix at one q-point with its ground state (8 atoms, 4 k-points, 754 empty bands, 150 eV screening cutoff): 13 s on 16 vCPUs (AMD EPYC).", "Our DFT code, DD-RSH-CAM single point (8 atoms, 75 k-points): 29 s on 16 vCPUs (AMD EPYC).", "Our DFT code, DD-RSH-CAM's screened stand-in single point with band energies (8 atoms, 75 k-points, bands at 2 k-points): 41 s on 16 vCPUs (AMD EPYC).", "Our DFT code, r²SCAN single point (8 atoms, 75 k-points): 4 s on 4 vCPUs (AMD EPYC 9R45).", "Our DFT code, HSE06 single point with band energies (8 atoms, 75 k-points, bands at 2 k-points): 29 s on 16 vCPUs (AMD EPYC).", "Our DFT code, r²SCAN single point with band energies (8 atoms, 5×5×5 k-mesh, bands at 4 k-points): 10 s on 4 vCPUs (AMD EPYC).", "Our DFT code, r²SCAN DFPT Γ-point phonons, permittivity and Born charges with their ground state (8 atoms, 147 k-points, 8×8×8 k-mesh for the density and further k-points of its own for the field's response): 30 s on 16 vCPUs (AMD EPYC).", "pydefect, finite-size charge corrections, 18 runs: 2 to 3 s each on 4 vCPUs (AMD EPYC), summing to 49 s.", "Its runs, timed or not, include those on the perfect crystal, and the semilocal search for the defect's structures."]}}